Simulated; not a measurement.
{"material": "amorphous Si₆₁B₃₉ oxide", "nominal_atomic_percent": {"B": 13.9, "O": 64.35, "Si": 21.75}, "how_its_cells_were_made": "The learned potential PET-MAD-S 1.6 cooled 6 melts of about 101 atoms (starting temperature 4300 to 4500 K) at 120 K/ps, with its pressure corrected to DFT's, to 45% of their starting temperature, and then to 300 K in a few ps. VASP, in r²SCAN+rVV10 without spin, then relaxed each glass's atoms and volume at 0 K. Springs kept the hot anions from pairing. So fast a quench leaves more disorder than a real glass has, and the composition may really crystallise or unmix.", "cell": "Number 2 of 6. One cell's values scatter about the glass's.", "atoms_in_the_cell": {"B": 14, "O": 65, "Si": 22}, "structure": {"method": "A learned potential's quench, last relaxed in r²SCAN+rVV10 by our DFT code.", "cubic_cell_side_angstrom": 11.199, "positions_angstrom": {"B": [[7.57, 3.62, 5.9], [3.46, 7.37, 8.77], [10.58, 10.94, 5.76], [2.51, 4.25, 2.04], [2.2, 8.18, 6.55], [9.52, 6.9, 7.84], [7.49, 0.17, 5.82], [2.06, 4.37, 10.42], [3.6, 2.11, 2.03], [5.27, 1.28, 0.23], [6.79, 10.38, 0.56], [4.73, 5.32, 8.07], [0.15, 1.93, 6.78], [7.41, 1.31, 3.69]], "O": [[6.26, 9.11, 0.72], [4.75, 5.51, 6.72], [1.46, 5.21, 0.13], [10.4, 6.25, 1.33], [4.34, 6.34, 8.9], [10.02, 6.37, 6.71], [8.1, 10.64, 0.89], [4.36, 1.29, 1.26], [10.73, 10.97, 0.61], [9.27, 3.78, 9.32], [10.39, 3.37, 3.37], [1.25, 1.75, 7.55], [8.43, 4.87, 2.48], [10.22, 7.57, 4.41], [3.05, 8.46, 1.31], [2.85, 0.72, 5.38], [3.72, 3.33, 5.65], [9.3, 1.36, 8.5], [0.3, 5.25, 4.94], [1.41, 4.66, 2.72], [7.91, 3.3, 7.18], [1.33, 3.7, 9.47], [2.92, 9.96, 3.52], [1.45, 2.83, 4.58], [1.13, 7.6, 5.92], [2.73, 7.55, 7.64], [10.54, 3.02, 7.01], [7.7, 1.29, 5.05], [4.94, 10.39, 4.98], [7.35, 0.31, 7.16], [3.28, 7.29, 3.55], [5.41, 2.37, 10.59], [8.53, 10.08, 9.05], [6.32, 8.83, 3.28], [6.26, 3.62, 5.56], [0.93, 8.48, 2.93], [11.06, 1.01, 5.81], [10.61, 5.92, 9.96], [3.78, 2.05, 3.39], [8.53, 6.22, 8.53], [7.93, 2.34, 2.96], [11.13, 10.14, 9.35], [3.26, 8.16, 9.87], [3.59, 5.06, 1.96], [9.73, 10.52, 6.76], [10.04, 8.05, 8.35], [9.74, 9.38, 2.48], [8.29, 5.47, 11.12], [0.96, 7.73, 11.11], [6.04, 0.19, 0.03], [4.87, 5.32, 4.17], [6.62, 0.32, 3.17], [7.44, 10.15, 5.22], [3.35, 2.08, 9.03], [5.09, 4.1, 8.58], [9.58, 8.75, 11.01], [2.63, 2.95, 1.56], [10.92, 10.14, 4.71], [1.95, 10.18, 10.98], [5.42, 6.82, 1.98], [8.5, 4.01, 4.99], [7.96, 7.34, 1.76], [2.73, 9.37, 6.11], [3.4, 4.21, 10.52], [1.02, 1.24, 10.13]], "Si": [[8.77, 5.99, 1.39], [3.33, 10.41, 5.02], [9.53, 9.92, 0.98], [0.61, 10.97, 10.58], [8.75, 11.18, 7.9], [4.28, 6.15, 2.92], [9.12, 5.32, 9.75], [6.27, 10.19, 4.1], [0.25, 6.29, 0.08], [2.54, 8.55, 2.84], [0.56, 4.02, 3.93], [2.94, 2.22, 4.76], [10.75, 8.91, 3.66], [11.05, 6.7, 5.5], [1.73, 2.18, 9.03], [4.35, 3.18, 9.69], [9.24, 2.9, 7.98], [8.8, 3.64, 3.45], [2.32, 8.61, 11.08], [9.82, 9.18, 9.46], [6.49, 8.01, 1.89], [4.9, 4.44, 5.52]]}}, "density": {"method": "The volume that VASP's r²SCAN+rVV10 gave after the learned potential's quench.", "known_error": "It was 4% from the measured density (root mean square) in 45 oxide glasses and dense films.", "g_per_cm3": 2.14}, "thermal_conductivity": {"method": "Calculated by the harmonic theory of Allen and Feldman, in r²SCAN+rVV10 without spin, by our plane-wave PAW DFT code. That relaxed the cell's atoms again at its volume, to 0.003 eV/Å, and found its force constants by perturbation theory, at 500 eV and Γ. They were interpolated to 4×4×4 wavevectors, with the long-ranged forces of the Born charges. A mode's diffusivity sums its couplings to the others by the heat flux, and we gave that sum's delta function a Gaussian's standard deviation of 1.7 meV, which is four spacings of the lower half of the modes. The modes have Bose–Einstein statistics, and the structure is frozen at every temperature. Anharmonicity, the long free paths of sound waves, any electrons' heat and a film's interfaces are left out.", "known_error": "It usually reads low, and it failed its check on films. For about 55 bulk oxide glasses at room temperature, it gave a median 0.8 of the measured value, and 0.65 to 1.1 for eight in ten. About a quarter of those were measured as diffusivities, which we multiplied by our own heat capacities. For 19 oxide and nitride films the median was 0.8 too, but that range was 0.5 to 1.6, and it predicted the changes between one laboratory's films no better than assuming none. In–Zn and In–Ga–Zn oxides read 0.45 to 0.75, and no oxide of Hf or Zr could be checked. Other temperatures are nearly unchecked, and the cold values can be much lower still, as Si₃N₄'s was at 100 K.", "at_300_k_w_per_m_k": 0.86, "along_x_y_and_z_at_300_k_w_per_m_k": [0.765, 1.0, 0.815], "by_temperature_w_per_m_k": {"100 K": 0.447, "150 K": 0.602, "200 K": 0.713, "250 K": 0.795, "300 K": 0.86, "400 K": 0.953, "500 K": 1.02, "600 K": 1.06}}, "dielectric_response": {"method": "Perturbation theory in r²SCAN+rVV10 by our DFT code, on a shifted 2×2×2 mesh, with the ions' part from the harmonic modes at Γ. One soft mode can dominate that part in a cell.", "known_error": "These weren't themselves checked against measurements. In 356 oxide cells both constants were a median 2% above those of a method in VASP, whose static constant erred by about 25% against measured oxides. That one was 1.6 to 1.8 times too high for five of nine films with much La or Zr, and only 0.4 to 0.6 of the four highest measured constants, those of Nb₂O₅, SrTa₂O₆, LaLuO₃ and a bismuth borate.", "electronic_dielectric_constant": 2.16, "static_dielectric_constant": 3.72, "mean_born_charges_e": {"B": 2.27, "O": -1.59, "Si": 3.24}}, "run_times": ["r²SCAN+rVV10 relaxation, perturbation theory with a field and Allen–Feldman sums in our DFT code (101 atoms): 393 s on 16 vCPUs (AMD EPYC)."]}